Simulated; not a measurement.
{"formula": "TmMn6Ge6", "space_group": "P6/mmm", "property": "magnetic ground state among collinear orders", "method": {"name": "r²SCAN", "program": "our DFT code", "known_error": "On metals of V to Ni other than oxides and halides in our tests, it told rightly whether a magnet has a net moment or is an antiferromagnet in 82 of 96, made strong magnets' net moments 14% too large on average, and gave moments to 13 of 22 that have no magnetic order. Its competing phases and elements may have used one too. Put on one zero, their energies agreed within 0.13 meV per atom in nine of ten, but about one magnetic run in fifty ended in another state."}, "notes": ["The moments are spins alone, and a site's is that within a sphere whose radius is about 0.4 of its atom's shortest bond.", "A label such as Ge2 counts that element's sites, in the structure's order.", "Tm is calculated as trivalent, with its 4f electrons held in the core, so their moment and levels are left out. Its PAW file is pslibrary's, regenerated with an added f projector that was set by agreement with VASP.", "r²SCAN can give a metal moments that are too large, or that the real one lacks, and can choose the wrong order."], "caution": "Some of these results are doubtful; see the notes after them.", "structure": {"cell": {"a": 5.162, "c": 8.12}, "sites": [["Tm", "1a", 0, 0, 0], ["Mn", "6i", 0.5, 0, 0.2509], ["Ge", "2c", "1/3", "2/3", 0], ["Ge", "2d", "1/3", "2/3", 0.5], ["Ge", "2e", 0, 0, 0.3433]], "relaxed_in": "r²SCAN", "starting_structure": "a measured one from the Crystallography Open Database"}, "values": {"magnetic_order_without_4f_moments": "antiferromagnetic", "kind_of_order_is_decided_in_this_method": true, "net_moment_without_4f_moments_μB_per_formula_unit": 0.0, "site_moments_without_4f_moments_μB": {"Mn": [2.44, -2.44], "Ge2": [0.15, -0.15], "Ge3": [0.14, -0.14]}, "list_of_orders": [{"order": "the ground state's order (spins opposed in none of the Mn–Mn pairs at 2.57 Å, none at 4.06 Å and all at 4.10 Å)", "energy_meV_per_magnetic_atom": -19.0}, {"order": "parallel spins", "energy_meV_per_magnetic_atom": 0}, {"order": "spins opposed in none of the Mn–Mn pairs at 2.57 Å, all at 4.06 Å and none at 4.10 Å", "energy_meV_per_magnetic_atom": 24}, {"order": "spins opposed in none of the Mn–Mn pairs at 2.57 Å, all at 4.06 Å and all at 4.10 Å", "energy_meV_per_magnetic_atom": 29}]}, "measured": ["The measured magnetic order of its Tm atoms is antiferromagnetic, a tilted spiral with k = (0, 0, 1/4), by neutron diffraction, on a powder (Schobinger-Papamantellos et al., Journal of Alloys and Compounds, 1995). The calculation holds the 4f electrons of Tm in the core, and so leaves out their moments. Where those moments order, they can change the other spins' order too, so the calculated order may be one that the real crystal has only when it is warmer.", "A real order can be non-collinear, or repeat over a longer distance than any of the few arrangements that are calculated."], "ground_state": {"method": "r²SCAN", "program": "our DFT code", "energy_above_hull_meV_per_atom": 11}, "notes_on_the_results": {"notes": ["By their coarse meshes of k-points, the list's energies can be several meV off.", "Spins are parallel out to 4.04 Å, and opposed in all of the Mn–Mn pairs at 4.07 Å and in none at 4.47 Å. The spins form (001) layers 4.1 Å apart, two up and two down.", "This is the lowest state found from 19 collinear starts. The list's distances and energies, per Mn, are from rougher runs with fewer k-points, on the structure relaxed from parallel spins. With the two compared states relaxed and with the full k-points, this state lies 20 meV per Mn below parallel spins. The list leaves out further states, from +81 up."]}}